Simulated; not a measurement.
{"formula": "Rb3BiNp2Se6", "space_group": "C2/m", "property": "magnetic ordering temperature, exchange couplings and magnons", "method": {"name": "r²SCAN+rVV10 fit to collinear orders' energies, with a classical Monte Carlo", "program": "The DFT code and UppASD 6.0.2", "known_error": "Our tests had too few crystals with such spins to give its error."}, "notes": ["These values belong to the calculated collinear order, which may well not be the real one, and another order would have others.", "The couplings are from the energies of collinear orders, with the relaxed crystal held. 16 runs were made, in cells of up to 24 atoms. The k-meshes have 12 to 27 points.", "The Curie–Weiss temperature is much rougher than an ordering temperature, and can have the wrong sign where couplings compete.", "With the same couplings, quantum spins S would have mean-field and Curie–Weiss temperatures (S + 1)/S times as large as these classical ones.", "The remaining notes are on the crystal's structure and ground state.", "A partly filled 5f shell has several states in r²SCAN, and a calculation can end in one that is up to 0.1 eV per atom above the lowest, with another gap and another ranking of the magnetic orders.", "The ground state's moments on neptunium are the spins alone, without the orbital moments that spin–orbit coupling brings. The real moments on neptunium, and their order, may be quite different, or they may vanish.", "r²SCAN puts the filled 5f levels of neptunium too high and the empty ones too low, so the real gap may be much wider than r²SCAN's.", "The ground state's two gaps alone don't show whether spin–orbit coupling has inverted the bands.", "With spin–orbit coupling a gap in r²SCAN+rVV10 is usually too narrow, unless the bands are inverted, so it needn't be nearer the real one than the gap without.", "r²SCAN+rVV10 can choose the wrong magnetic order, or give one to a crystal that really has none."], "caution": "Some of these results are doubtful; see the notes after them.", "values": {"curie_temperature_K": null}, "structure": {"cell": {"a": 7.52, "b": 12.932, "c": 8.269, "beta": 107.37}, "sites": [["Rb", "2a", 0, 0, 0], ["Rb", "4g", 0, 0.335, 0], ["Bi", "2d", 0, 0.5, 0.5], ["Np", "4h", 0, 0.1679, 0.5], ["Se", "4i", 0.2339, 0, 0.7023], ["Se", "8j", 0.2353, 0.3328, 0.7031]], "relaxed_in": "r²SCAN+rVV10", "starting_structure": "a calculated one from the Alexandria database"}, "ground_state": {"method": "r²SCAN+rVV10", "program": "dft", "energy_above_hull_meV_per_atom": 0, "magnetic_order": "ferromagnetic", "kind_of_order_is_decided_in_this_method": false}, "notes_on_the_results": {"notes": ["Because of the f moments of Np, none of the figures below is given as a value.", "They are fitted to E = −Σ J e·e over pairs of unit vectors, so a positive J favours parallel spins. There are 7 couplings, out to 8.6 Å, which take in those of longer bonds. Of the couplings, 2 are too small to tell from none, and taken as none. The fit misses the energies by 0.01 meV per spin, where those energies span 230 meV per spin. The spins are Np 4.0 μB, by the orders' net moments. Spin–orbit coupling is left out, and the functional describes the f moments of Np badly, so what follows may be far from the truth.", "The chief couplings in meV, each with the first atom's number of such neighbours: Np–Np +57.9 (2 at 4.32 Å), −55.7 (1 at 4.34 Å), +27.7 (4 at 7.48 Å), −26.6 (2 at 7.52 Å), −53.3 (1 at 8.59 Å).", "All of one atom's couplings add up to: Np +64.7 meV.", "Cooled in UppASD, the model ends in a spiral or canted state, 49 meV per spin below this order. That gain is 60.1% of the cooled state's energy. In that state the Np–Np pairs at 4.32 Å that are parallel in this order have a mean cosine of 0.00, and the Np–Np pairs at 4.34 Å that are parallel in this order have a mean cosine of −1.00.", "In a classical Monte Carlo (UppASD) the cooled state orders at 252 K, against 627 K in mean field. That state isn't the collinear order that was calculated. In one direction its order has next to no stiffness, since its layers or chains are hardly coupled or since couplings cancel, and a lone layer or chain of such spins never quite orders. So the Monte Carlo's figure is only an estimate: the temperature at which the order spreads across the finite sample that was simulated, or across one of its layers. Whether and where the real crystal orders would depend on its anisotropy and on quantum fluctuations, which are left out. The Curie–Weiss temperature is +250 K for these classical spins.", "The fit has strong couplings of opposite signs at about 7.5 Å. They may stand in for a longer bond that it lacks, in which case its ordering temperature and magnons may be far off.", "The remaining notes are on the crystal's structure and ground state.", "The magnetic order is undecided, since the lowest states are too close to rank with confidence.", "The gap depends on the order: in r²SCAN+rVV10 and on the same k-points, another state, with opposed spins and no net moment, has a gap that is 0.22 eV wider."]}, "run_times": {"this_property": ["r²SCAN+rVV10 single point, 2 runs (12 atoms, 3×3×3 k-mesh, spin-polarised): 2.2 to 3.0 min each on 4 vCPUs (Intel Xeon).", "r²SCAN+rVV10 single point, 14 runs (24 atoms, spin-polarised): from 73 s (12 k-points) to 20 min (18 k-points) on 16 vCPUs (Intel Xeon), summing to 71 min.", "UppASD, classical Heisenberg Monte Carlo temperature scan with the model's ground state (2 spins and 10 couplings per cell, supercells of some thousands of spins): 63 s on 16 vCPUs (AMD EPYC).", "Together these used 19 vCPU-hours."]}}